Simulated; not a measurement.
{"formula": "Ni21Si2B6", "space_group": "Fm-3m", "property": "electric field gradients and quadrupole couplings", "method": {"name": "r²SCAN", "program": "our DFT code", "known_error": "In our tests on 74 crystals, none a known magnet or with a U, 83 quadrupole couplings lay typically 10% from the measured ones, but small ones can be far off, and in four salts with nearly degenerate d orbitals Fe's Mössbauer splittings were mostly 1.6 to 3 times too large."}, "notes": ["The gradients are for atoms at rest. Vzz is the tensor's principal value of largest size. A coupling is the size of eQVzz/h, for the isotope's tabulated quadrupole moment Q (Stone, IAEA, INDC(NDS)-0833, 2021). A site's number counts its element's sites in the structure's order.", "The gradients are those of the magnetic state, whose order, uneven filling of the orbitals or slight distortion can give a site a gradient or an asymmetry that the structure's symmetry forbids. Where it makes a site's atoms differ, the largest is given. An NQR line leaves out the hyperfine field of that order, which would split it.", "The remaining notes are on the crystal's structure and ground state.", "r²SCAN can give a metal moments that are too large, or that the real one lacks, and can choose the wrong order."], "caution": "Some of these results are doubtful; see the notes after them.", "values": {"sites": {"Ni1": {"Vzz_1e21_V_per_m2": 0.0}, "Ni2": {"Vzz_1e21_V_per_m2": 2.9, "asymmetry": 0.0, "isotope": "61Ni", "quadrupole_coupling_size_MHz": 11.4, "highest_NQR_line_MHz": 5.68}, "Ni3": {"Vzz_1e21_V_per_m2": -1.55, "asymmetry": 0.86, "isotope": "61Ni", "quadrupole_coupling_size_MHz": 6.06, "highest_NQR_line_MHz": 3.38}, "Si": {"Vzz_1e21_V_per_m2": 0.0}, "B": {"Vzz_1e21_V_per_m2": 0.3, "asymmetry": 0.0, "Vzz_axis": "along ⟨100⟩", "isotope": "11B", "quadrupole_coupling_size_MHz": 0.297, "highest_NQR_line_MHz": 0.149}}}, "structure": {"cell": {"a": 10.318}, "sites": [["Ni", "4a", 0, 0, 0], ["Ni", "32f", 0.3792, 0.3792, 0.3792], ["Ni", "48h", 0, 0.1688, 0.1688], ["Si", "8c", 0.25, 0.25, 0.25], ["B", "24e", 0.2737, 0, 0]], "relaxed_in": "r²SCAN", "starting_structure": "a calculated one from the Alexandria database"}, "ground_state": {"method": "r²SCAN", "program": "our DFT code", "energy_above_hull_meV_per_atom": 12, "magnetic_order": "ferromagnetic"}, "notes_on_the_results": {"notes": ["Among the atoms of B, Vzz lies along 3 different directions.", "By Löwdin's projections, B's p orbital along the axis of Vzz holds 0.95 electrons, and the two across it 0.99 each on average. These counts move charge from anions to cations, so they compare only between sites with like neighbours, and to about 0.03 electron. In our tests an imbalance of under 0.2 electron followed the gradient poorly.", "The gradient at Ni2 and Ni3 is less sure than the known error says. In our repeats of gradients over 0.3 × 10²¹ V/m² that passed our other checks, our DFT code's and VASP's sizes differed by over a quarter at 17 of 48 sites of Ni and 12 of 44 of Ir, against 4% of all others.", "At Ni2 and Ni3, a coarser mesh of k-points may change the gradient by up to a quarter, or by 0.04 × 10²¹ V/m² where it is small.", "Where the asymmetry is near 1, Vzz's sign and axis say little."]}, "run_times": {"this_property": ["Our DFT code, r²SCAN single point with electric field gradients, 2 runs (29 atoms, spin-polarised): 50 s (6×6×6 k-mesh) and 97 s (7×7×7 k-mesh) on 16 vCPUs (Intel Xeon).", "Our DFT code, r²SCAN single point (29 atoms, 8×8×8 k-mesh, spin-polarised): 1.8 min on 16 vCPUs (Intel Xeon).", "Together these used 68 vCPU-minutes."]}}